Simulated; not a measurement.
{"formula": "VMo5Rh6", "space_group": "Immm", "property": "electric field gradients and quadrupole couplings", "method": {"name": "r²SCAN", "program": "dft", "known_error": "In our tests on 74 crystals, 83 quadrupole couplings of various elements lay typically 10% from the measured ones, and within 25% four times in five, though small ones can be far off."}, "notes": ["The gradients are for atoms at rest. Vzz is the tensor's principal value of largest size. A coupling is the size of eQVzz/h, for the isotope's tabulated quadrupole moment Q (Stone, IAEA, INDC(NDS)-0833, 2021). A site's number counts its element's sites in the structure's order."], "structure": {"cell": {"a": 3.85, "b": 7.724, "c": 11.553}, "sites": [["V", "2a", 0, 0, 0], ["Mo", "2d", 0.5, 0, 0.5], ["Mo", "4i", 0, 0, 0.3326], ["Mo", "4j", 0.5, 0, 0.166], ["Rh", "4h", 0, 0.2535, 0.5], ["Rh", "8l", 0, 0.2485, 0.1662]], "relaxed_in": "r²SCAN", "starting_structure": "a calculated one from the Alexandria database"}, "values": {"sites": {"V": {"Vzz_1e21_V_per_m2": 1.6, "asymmetry": 0.09, "Vzz_axis": "along b", "isotope": "51V", "quadrupole_coupling_size_MHz": 2.01, "highest_NQR_line_MHz": 0.43}, "Mo1": {"Vzz_1e21_V_per_m2": 1.42, "asymmetry": 0.45, "isotope": "95Mo", "quadrupole_coupling_size_MHz": 0.756, "highest_NQR_line_MHz": 0.219}, "Mo2": {"Vzz_1e21_V_per_m2": 0.84, "asymmetry": 0.12, "isotope": "95Mo", "quadrupole_coupling_size_MHz": 0.449, "highest_NQR_line_MHz": 0.134}, "Mo3": {"Vzz_1e21_V_per_m2": 1.06, "asymmetry": 0.11, "isotope": "95Mo", "quadrupole_coupling_size_MHz": 0.564, "highest_NQR_line_MHz": 0.169}, "Rh1": {"Vzz_1e21_V_per_m2": 1.02, "asymmetry": 0.27}, "Rh2": {"Vzz_1e21_V_per_m2": 1.08, "asymmetry": 0.06}}}, "ground_state": {"method": "r²SCAN", "program": "dft", "energy_above_hull_meV_per_atom": 20, "magnetic_order": "none"}, "notes_on_the_results": {"notes": ["By Löwdin's projections, V's d orbitals hold 3.82 electrons, and dxy + dx²−y² − (dxz + dyz)/2 − dz² is +0.18, with z along the axis of Vzz. These counts move charge from anions to cations, so they compare only between sites with like neighbours, and to about 0.03 electron. A positive imbalance makes Vzz more positive, but uneven p orbitals, which aren't counted, often outweigh it.", "At Mo1, Mo2, Mo3, Rh1 and Rh2, a coarser mesh of k-points may change the gradient by up to a quarter, or by 0.04 × 10²¹ V/m² where it is small."]}, "run_times": {"this_property": ["r²SCAN single point with electric field gradients, 2 runs (12 atoms): 11 s (540 k-points) and 13 s (1,080 k-points) on 16 vCPUs (AMD EPYC).", "r²SCAN single point (12 atoms, 540 k-points): 11 s on 16 vCPUs (AMD EPYC).", "Together these used 9.3 vCPU-minutes."]}}